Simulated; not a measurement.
{"formula": "CsLiSnCl6", "space_group": "P312", "property": "effective masses", "method": {"name": "r²SCAN+rVV10 without spin–orbit coupling or phonons, as the bare bands' conductivity masses, averaged over each edge's carriers at 300 K", "program": "The DFT code and BoltzTraP2 26.3.1", "known_error": "We have no test on bands as narrow as its holes', whose masses depend strongly on the functional, and whose real carriers often hop as small polarons, while in our tests the electrons' masses of 12 semiconductors were 8% off HSE06's."}, "notes": ["A carrier's mass is the harmonic mean over directions.", "The distance to the next band is the least at one k-point, among the states within 0.1 eV of the edge.", "A density-of-states mass gives the effective density of states at 300 K, and can lie under the conductivity mass where a band isn't parabolic.", "Coordinates of k are in the reciprocal axes of the conventional cell.", "The remaining notes are on the crystal's structure and ground state.", "The gap of a halide in r²SCAN+rVV10 is typically 25 to 35% too narrow, by our tests."], "values": {"electron_mass_mₑ": 1.6, "electron_masses_by_direction_mₑ": {"in the ab plane": 1.8, "along c": 1.3}, "electron_density_of_states_mass_mₑ": 1.4, "effective_density_of_conduction_states_at_300_K_per_cm3": 4e+19, "conduction_bottom_at": "Γ", "distance_to_the_next_conduction_band_eV": 2.98, "hole_mass_mₑ": 9.2, "hole_masses_by_direction_mₑ": {"in the ab plane": 6.6, "along c": 40}, "hole_density_of_states_mass_mₑ": 15, "effective_density_of_valence_states_at_300_K_per_cm3": 1.5e+21, "valence_top_at": "near k = (0.33, 0.33, 0.4)", "distance_to_the_next_valence_band_eV": 0.0}, "structure": {"cell": {"a": 6.455, "c": 7.794}, "sites": [["Cs", "1a", 0, 0, 0], ["Li", "1d", "1/3", "2/3", 0.5], ["Sn", "1f", "2/3", "1/3", 0.5], ["Cl", "6l", 0.3699, 0.0113, 0.681]], "relaxed_in": "r²SCAN+rVV10", "starting_structure": "a calculated one from the Alexandria database"}, "ground_state": {"method": "r²SCAN+rVV10", "program": "dft", "energy_above_hull_meV_per_atom": 58, "magnetic_order": "none"}, "run_times": {"this_property": ["r²SCAN+rVV10 single point with band energies, 2 runs (9 atoms, 48 k-points): 8 s (bands at 33 k-points) and 8 s (bands at 1 k-point) on 4 vCPUs.", "r²SCAN+rVV10 single point with band energies, 4 runs (9 atoms, 48 k-points): from 5 s (bands at 140 k-points) to 16 s (bands at 190 k-points) on 16 vCPUs, summing to 48 s.", "BoltzTraP2, band interpolation and Boltzmann transport (9 atoms, 6 bands, 323 irreducible k-points): 5 s on 4 vCPUs (Intel Xeon).", "Together these used 14 vCPU-minutes."]}}